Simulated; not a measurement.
{"formula": "HgAu2S2", "space_group": "C2/m", "property": "relaxed structure and formation energy", "method": {"name": "r²SCAN+rVV10", "program": "our DFT code", "known_error": "On layered crystals in our tests, it missed measured formation enthalpies by 0.08 eV per atom and volumes by 1.9% on average. Its competing phases and elements may have used any of our builds. Put on one zero, their energies agreed within 0.13 meV per atom in nine of ten, but about one magnetic run in fifty ended in another state."}, "notes": ["A learned potential took the relaxation's first steps, and DFT finished it. No distortion of lower symmetry was looked for, except any that an order of spins or orbitals brings, so the crystal may be unstable against one.", "The values with spin–orbit coupling rest on a further run, with no atom moved. All the others leave it out. In our tests on six compounds, our DFT code and VASP differed by 0.01 eV per atom on average in the coupling's effect on the formation energy.", "The hull is built from a list of measured and predicted phases of these elements, in the same method. Most of those were relaxed by a learned potential and then loosely by DFT, which in a few left the potential's cell as it was.", "In our tests the cohesive energies of 22 transition metals missed by 0.4 eV per atom on average, and a compound carries its elements' errors in proportion.", "Our list of phases has no other structure of this formula, so none was compared.", "The gap in r²SCAN+rVV10 is typically 20 to 30% too narrow, by our tests.", "With spin–orbit coupling a gap in r²SCAN+rVV10 is usually too narrow, so it needn't be nearer the real one than the gap without."], "values": {"formation_energy_eV_per_atom": -0.14, "energy_above_hull_meV_per_atom": 0, "cohesive_energy_eV_per_atom": 3.04, "band_gap_eV": 1.49, "gap_is_direct": false, "least_direct_gap_eV": 1.77, "density_g_per_cm3": 9.16, "volume_Å3_per_atom": 23.88, "magnetic_order": "none", "formation_energy_with_spin_orbit_eV_per_atom": -0.129, "band_gap_with_spin_orbit_eV": 1.38, "least_direct_gap_with_spin_orbit_eV": 1.62, "dimensions_of_bonding": 2, "is_polar": false, "nearest_neighbours_Å": {"Au–S": 2.3, "Hg–S": 2.37}, "neighbours": {"Hg": "2 S at 2.37 Å (180° apart)", "Au": "2 S at 2.30 Å (180° apart)", "S": "2 Au at 2.30 Å and 1 Hg at 2.37 Å"}, "shortest_distances_of_other_pairs_Å": {"Au–Au": 3.38, "Hg–Au": 3.48}, "lowest_mixture_of_other_formulas": [{"formula": "AuS", "space_group": "C2/m", "share_of_atoms": 0.4, "formation_energy_eV_per_atom": -0.089, "structure_is_from": "our own calculations"}, {"formula": "HgS", "space_group": "P3_221", "share_of_atoms": 0.4, "formation_energy_eV_per_atom": -0.242, "structure_is_from": "the Materials Project"}, {"formula": "Au", "share_of_atoms": 0.2}], "energy_above_that_mixture_meV_per_atom": -8}, "structure": {"cell": {"a": 6.858, "b": 6.769, "c": 5.148, "beta": 92.18}, "sites": [["Hg", "2a", 0, 0, 0], ["Au", "4f", 0.25, 0.25, 0.5], ["S", "4i", 0.3041, 0, 0.7978]], "relaxed_in": "r²SCAN+rVV10", "before_relaxation": {"source": "a calculated one from the Open Quantum Materials Database", "space_group": "C2/m", "cell": {"a": 7.206, "b": 7.061, "c": 5.167, "beta": 91.08}, "sites": [["Hg", "2a", 0, 0, 0], ["Au", "4f", 0.25, 0.25, 0.5], ["S", "4i", 0.294, 0, 0.7885]]}}, "notes_on_the_results": {"notes": ["The strongest bonds, judged by their lengths, form layers, and the shortest contact between those is S–S at 3.34 Å.", "The formation energy is relative to solid Hg, fcc Au and orthorhombic S₈.", "The relaxed crystal is itself among the listed phases, one from OQMD.", "No moments survive from a start with parallel spins.", "The band gap is indirect, from the zone-boundary point k = (0, 0, 0.5) to the zone-boundary point k = (1, 0, 0). The least direct gap lies at the zone-boundary point k = (1, 0, 0). Here k is in the reciprocal axes of the conventional cell."]}, "run_times": {"relaxation_and_ground_state": ["The learned potential PET-MAD, first guess at the structure, which DFT may not use (5 atoms): 13 s on 4 vCPUs (Intel Xeon).", "Our DFT code, r²SCAN+rVV10 single point, 2 runs (5 atoms): 5 s (48 k-points) and 9 s (96 k-points, spin-polarised) on 4 vCPUs (AMD EPYC).", "Our DFT code, r²SCAN+rVV10 relaxation (5 atoms, 96 k-points, 10 steps): 14 s on 4 vCPUs (AMD EPYC).", "Our DFT code, r²SCAN+rVV10 relaxation (5 atoms, 320 k-points, 8 steps): 15 s on 16 vCPUs (AMD EPYC).", "Our DFT code, r²SCAN+rVV10 single point with band energies, 2 runs (5 atoms, 96 k-points): 5 s (bands at 10 k-points) and 7 s (bands at 132 k-points) on 4 vCPUs (AMD EPYC).", "Our DFT code, r²SCAN+rVV10+SOC single point with band energies (5 atoms, 48 k-points, bands at 11 k-points): 10 s on 4 vCPUs (AMD EPYC).", "Our DFT code, r²SCAN+rVV10+SOC single point with band energies (5 atoms, 48 k-points, with a search for the band edges over many further k-points): 11 s on 16 vCPUs (AMD EPYC).", "Together these used 11 vCPU-minutes."]}}